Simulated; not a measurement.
{"formula": "Li3Ca2PaS6", "space_group": "C2/m", "property": "Bader charges", "method": {"name": "r²SCAN, with Bader's analysis of the density", "program": "our DFT code", "known_error": "In our tests on over 100 crystals, our DFT code's and VASP's mean charges of an element differed by 0.01 e in the median, and by about 0.3 e at most, in perchlorates, where our DFT code's match a calculation with all the electrons."}, "notes": ["A Bader charge is not an oxidation state: in a salt it's usually smaller, and in an alloy it also counts how the atoms share the space.", "Our own script averages the atoms' charges, and gives any maximum of the density on a bond between two like atoms of a non-metal or metalloid to those atoms.", "The values leave out spin–orbit coupling.", "The remaining notes are on the crystal's structure and ground state.", "Few compounds of Pa have been made, so a missing competing phase is likelier than usual.", "The gap in r²SCAN is typically 20 to 30% too narrow, by our tests."], "structure": {"cell": {"a": 6.841, "b": 11.918, "c": 6.55, "beta": 110.07}, "sites": [["Li", "2a", 0, 0, 0], ["Li", "4g", 0, 0.346, 0], ["Ca", "4h", 0, 0.168, 0.5], ["Pa", "2d", 0, 0.5, 0.5], ["S", "4i", 0.2634, 0, 0.7461], ["S", "8j", 0.2394, 0.3429, 0.7519]], "relaxed_in": "r²SCAN", "starting_structure": "a calculated one from the Alexandria database"}, "values": {"mean_charges_e": {"Li": 0.91, "Ca": 1.51, "Pa": 2.35, "S": -1.35}, "mean_basin_volumes_Å3": {"Li": 4.0, "Ca": 13.0, "Pa": 18.3, "S": 32.4}}, "ground_state": {"method": "r²SCAN", "program": "our DFT code", "energy_above_hull_meV_per_atom": 0, "magnetic_order": "none"}, "run_times": {"this_property": ["Our DFT code, r²SCAN single point with Bader charges (12 atoms, 180 k-points): 41 s on 4 vCPUs (Intel Xeon)."]}}